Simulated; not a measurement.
{"film": "Ni", "face": "Ni(111)", "precursor": "Ni(Me-amd)2", "co_reactants": ["HCHO"], "abbreviations": {"HMe-amd": "N,N'-dimethylacetamidine, C4H10N2", "Me-amd": "N,N'-dimethylacetamidinate, C4H9N2"}, "about": "A calculated cycle of thermal atomic layer deposition (ALD), in growth on one face of the film itself, so it says nothing of nucleation on another material. Its values are calculated, and use a measurement only where they say so. The precursor and the process may never have been tried, and volatility wasn't calculated. * marks an adsorbed species, (g) a gas and (s) a solid. Formulas show which atoms are joined, and no multiple bonds.", "caveat": "In rev-vdW-DF2's tests of this slab with Cl, CO and an adatom, a finer k-mesh than the energies' moved an energy of adsorption by up to 0.01 eV (0.8%), a wider cell (where the site was the same) by 0.007 eV (0.4%), and more held layers by 0.01 eV (0.6%), where the percentages are of those energies' mean size. r²SCAN+rVV10 makes the clean slab a stronger magnet than rev-vdW-DF2 does (0.81 μB an atom against 0.65), and can stand apart on it: counted from CH₄ and H₂, it puts a C atom 0.48 eV higher, against at most 0.13 on the pure metals without spin.", "series": ["Thermal ALD on Ni(111) with HCHO, in which the metal's precursor changes", "Thermal ALD on Ni(111) from Ni(Me-amd)2, in which the co-reactant changes", "Thermal ALD from Ni(Me-amd)2 and HCHO, in which the film or its face changes"], "conditions": "Ni(Me-amd)2 at 10 Pa for 2 s, then HCHO at 100 Pa for 10 s, each followed by 5 s in vacuum.", "method": {"slab": "The slab was cut from the crystal at rev-vdW-DF2's lattice (a = 3.497 Å), and is 6.1 Å thick, with its lowest 50% of atoms held. It's a magnet in rev-vdW-DF2, with up to 0.7 μB on an atom, and the learned potentials that proposed its structures take no spin.", "dft": "Plane-wave PAW DFT in our DFT code. Each adsorbed fragment and each step was calculated alone on a slab about 11 to 14 Å wide. Learned potentials proposed poses and paths, and rev-vdW-DF2 gave the structures and the adsorbates' harmonic vibrations. r²SCAN+rVV10, optB88-vdW and RPBE are single points on those. optB88-vdW is close kin to rev-vdW-DF2, so their agreement shows little. RPBE has no dispersion, and can leave a molecule unbound on those structures, which acts as a false barrier to its landing, so its kinetics means little for bulky precursors.", "network": "The steps were listed by rule: the loss of each ligand, the scissions of small fragments, chosen transfers of H and of ligands, and the ways to volatile products. A step outside that list may be faster. A metal complex or silane that any of our cycles doses is taken only in the pose in which it lands, even where a step makes it on the face. Some have a form that is lower by 0.2 to about 2 eV, so such a step can be far too slow. A larger ligand breaks down only by the one or two routes that a rough search with the learned potential PET-MAD found easiest, and takes H in one order. That choice matters: for one Ru precursor, adding other cycles' carbon fragments cut the growth 7 to 600 times, and the precursor's own deposition thousands of times.", "rates": "Harmonic transition-state theory, on the adsorbates' own modes less a saddle's lowest, with those under 50 cm⁻¹ raised to that, and ideal gases with their full entropy. There's no tunnelling, and equivalent paths count once. Diffusion and a molecule's landing in its adsorbed state are assumed to have no barrier. An atom joins or leaves a solid, with no barrier, as a bare adatom. On a flat face a lone one usually lies well above the solid, so the last ligand may leave more easily at a real step or island. A metal atom can also do so with one of the face's O, as at a kink, and in a further run with one halogen. Either can give etching, which may or may not be real. Where DFT's layers of a compound film's own elements, or of Al or Zn, gather into islands, atoms also pass straight between those and the solids, which can speed etching as well as growth, though a step's values are a lone adatom's. Other atoms first have to leave theirs.", "simulation": "Our own mean-field rate equations, with 15 sites a nm² and nothing fitted to measurements, ran from the clean face for up to 100 cycles. Residues can go on building up for thousands, so even a growth that isn't marked as still changing may later fall, or stop. By-products never return, one with a metal, Si or B but no C or H leaves no faster than its vapour pressure in that functional allows (where it isn't also a reactant, and the calculated solids and 100 Pa of O2 can make it up; RPBE's is often many powers of ten above the others', and can give false etching), and the face keeps its structure. In a cycle, residues stay on top and block the face, and a solid that their chemical potentials favour is only noted. The precursor was also run by itself, on the steps that all its cycles on this face share, and once more with its metal's carbides, nitrides, oxides and phosphides free to grow and one atomic layer of the film within reach. Any carbon of its own can also become graphite, with no barrier, in a third such run, and in no other. In those three its own O, and its N except on a nitride, are crowded as its other fragments are. No other solid has a surface of its own, so the model can miss the growth of an oxide that ends a real window. The cycles ended sooner only where they repeated exactly, or were very slow to integrate. Any others are marked as still changing if their deposit varied by over 5% plus 0.005 atoms a nm² in the last 30, unless they swing. A swing's mean can depend on the time steps. Bare foreign adatoms that are under 1e-20 a site name no solid, unless the face also holds islands of them, or bare carbon chains.", "crowding": "A fragment's binding weakens as in DFT's layers of it, or of one with the same two or more atoms other than H, and steeply beyond the densest, which a small cell can make too sharp for a large ligand. Any other, and NH3, is raised by the layer's spreading pressure times its van der Waals footprint, and if it's volatile by at most its binding. Any attraction in DFT's layers is left out, unless single atoms gather into islands. A gas with a calculated vapour pressure counts as volatile above 1e-4 Pa, a sharp switch that can itself start or stop the growth. Only this cycle's own layers lend their curves, so another cycle on this face may crowd the same fragment differently. A molecule that may lie on top of the layer takes almost no room, so one that evaporates slowly can pile up past a layer. A metal complex's saddle is raised as its reactants are, and any other by the mean of its two sides. There are no hydrogen bonds between unlike species, so NH3 and H2O are hindered too much. In 5678 of our rev-vdW-DF2 calculations of a fragment or a saddle in a layer of another, made after this rule was chosen, the mean rise was 0.52 eV, and 0.80 eV by this rule, whose mean error was 0.50 eV (77% of the rises' mean size). 40% of those layers were of O, CO, Cl or F, and 75% on pure metals. A full layer can jam, since a step's products need their whole size in it, which can give a false lack of growth. Growth can be very sensitive to those sizes: making one residue 7% smaller cut one cycle's a hundredfold, and giving fragments that differ only in H their own sizes, in place of one, moved some onsets by over 200 K, in several functionals alike. The model also assumes that H crowds only H, that bare metal atoms crowd only each other, that a co-reactant's own O, N, halogen, Si, B, Al or Zn species crowd only each other (but for O beside a halide or oxide precursor), and that all the rest crowd each other. In DFT's layers those groups do crowd each other. The assumption stands in for a real layer's defects and for reactions on top of it, so the groups' amounts can add up to more than a real face holds. One further run has a single group. Where a layer was calculated in two cells, and its lone fragment binds more strongly in the wider one than in the narrower, that gain is left out, as is any smaller repulsion."}, "checks_against_measurements": ["This model missed our pass mark against published processes (70% of each outcome right, and temperatures within 50 K, better than guessing their median and 75% in order). So did an earlier version, whose cases guided its changes. It ran at its own doses, on flat faces, and is fitted to no case, but wasn't built blind to any. Growth counted, self-limited or not, at any temperature that the paper tried, unless one foreign solid stayed favoured. The figures are rev-vdW-DF2's. Its new cases are too few for a pass. Of 6 processes that grew the metal, it grew it in 3, but all of those are just old cases with one more dose. In 6 that grew an oxide or a nitride, it grew no metal, but nothing else either. For 7 precursors, its temperatures of decomposition were a mean 219 K from the published ones (42% of the absolute temperature; +162 K with its sign), or 120 K (23%; +40 K) if their carbon can become graphite, against 85 K for guessing their median. Many of the published ones are only upper bounds, and one is disputed. On the old cases, which are no test of the changes, it grew the metal in 19 of the 24 that did (RPBE in 4, and rev-vdW-DF2 in 2 if every adsorbate crowds every other), and wrongly in 3 of the 11 that didn't. It was off by 78 K (16%; +58 K) in 18 lowest reported temperatures of growth, against 47 K for guessing, and by 267 K (50%; +255 K) in 8 of decomposition, or 126 K (24%; +37 K) with graphite, against 86 K. Temperatures outside 50 to 650 °C count as those ends, and without graphite 9 of the 15 precursors didn't decompose below 650 °C. Most of the processes that grew the metal burn the ligands of Ru, Rh or Ir, and none confirms the model's growth from a chloride, or of a silicide or an aluminide.", "The model also missed our pass mark on published processes for Co, Cu, Ni, Pt, W and four nitrides, with no silicide or aluminide among them. They were listed beforehand, but the model was then changed after runs on closely related cycles, and a few weren't calculated. In rev-vdW-DF2 it grew the metal in 13 of 15 that did (7 if every adsorbate crowds every other, and 4 in RPBE), though two of those were only a Cu precursor's own decomposition. The count stayed at 13 until more of nitrogen's steps were added, which made it 14, but that came after these results had been seen, so the gain is no test. It grew the metal in just 2 of 12 more that had been set aside as poorer tests. It grew a conducting nitride in 2 of 10 that did, and only from 450 °C. Of 28 that gave an oxide, another nitride or nothing, it wrongly grew the conductor in 11 (4 with that crowding), and nothing in 14. With O₂ or O₃ as the only co-reactant, all 12 processes of Co, Cu, Ni and W really gave oxides, but it gave the metal in 7. It was off by a mean 122 K (23% of the absolute temperature; +89 K with its sign) in 11 lowest reported temperatures of growth, most of all on the nitrides, against 79 K for guessing their median. In 11 temperatures of decomposition, many only bounds and none on Cu or Ni, it was off by 264 K (51%; +264 K), or 135 K (26%; +84 K) with graphite, against 66 K. Those figures count as 650 °C the 2 that didn't grow below that, and the 7 that didn't decompose (1 with graphite).", "Against the tabulated enthalpies of 26 whole reactions of 12 precursors (halides, carbonyls and RuO₄), for each molecule of precursor, the mean absolute error was 1.57 eV (47% of the mean size) in rev-vdW-DF2, 1.59 (47%) in r²SCAN+rVV10, 1.94 (57%) in optB88-vdW and 1.76 (52%) in RPBE. Every one was too far uphill in every method, so the methods' spread doesn't show this error. VASP repeated three of them in all but RPBE, and was a further 0.05 to 0.36 eV uphill (2% to 13% of the error). In rev-vdW-DF2, 93 differences between them of over 0.3 eV (5.1 on average) were 15% off, and 95% had the right sign. So rev-vdW-DF2 missed our pass mark (0.5 eV and 15%). For 3 that burn two precursors' ligands, the mean absolute error was 5.53 eV (8.9% of the mean size) in rev-vdW-DF2, 4.46 (7.1%) in r²SCAN+rVV10, 5.67 (9.1%) in optB88-vdW and 4.88 (7.8%) in RPBE. So rev-vdW-DF2 missed our pass mark (the same).", "Against 15 barriers of small molecules on Ru, Rh, Ir and NiAl, derived from measurements (three are those of functionals that match molecular beams, one of them RPBE), the mean absolute error was 0.41 eV (46% of the mean size) in rev-vdW-DF2, 0.50 (55%) in r²SCAN+rVV10, 0.35 (39%) in optB88-vdW and 0.16 (18%) in RPBE. On average rev-vdW-DF2 put the 7 from the gas 0.56 eV (77%) too low, the 5 splittings on the surface 0.29 eV (31%) too low and the 3 recombinations 0.28 eV (22%) too high. In rev-vdW-DF2, 29 differences between them of over 0.2 eV (0.87 on average) were 58% off, and 86% had the right sign. So rev-vdW-DF2 missed our pass mark (0.2 eV and 25%, with differences under 50% off and 85% right in sign). RPBE met it. Trends between faces are barely tested. No measured case had a halogen, a precursor or a large ligand, or was on Mo or a silicide.", "Against 9 binding energies of H, O and small molecules on Ru, Rh and Ir, derived from measurements, the mean absolute error was 0.33 eV (29% of the mean size) in rev-vdW-DF2, 0.49 (43%) in r²SCAN+rVV10, 0.33 (29%) in optB88-vdW and 0.29 (25%) in RPBE. In rev-vdW-DF2, all of them were too strong. RPBE's error is mostly that of NH₃ and two alkanes, which it binds too weakly or not at all. In rev-vdW-DF2, 7 differences between them of over 0.2 eV (0.61 on average) were 25% off, and 100% had the right sign. So rev-vdW-DF2 missed our pass mark (0.2 eV and 25%, with differences under 50% off and 85% right in sign). Trends between faces are barely tested. No measured case had a halogen, a precursor or a large ligand, or was on Mo or a compound."], "this_network": {"fragments": 79, "steps": {"with a saddle": 124}, "layers": 17}, "how_steps_are_given": "Each functional's list is the reaction energy and the barrier (electronic, in eV), and log10 of the rate constant per second at 200, 300 and 400 °C. All are for the bare face, and count from reactants that lie apart, so crowding changes them. A rate is the constant times each reactant's coverage, and a landing's is for one site at its dose's pressure. The bonds and the prefactor are rev-vdW-DF2's, and the prefactor goes with the electronic barrier at 300 °C. The lists of fastest steps rank only scissions, chosen transfers and desorption, and not additions or most other reverse steps, which may be faster.", "cycle": {"simulation": "rev-vdW-DF2's at 350 °C", "outcome": "self-limited growth, with solid C favoured", "its last cycle's balance for each Ni atom, to two figures, without traces but with side reactions, which an endless supply of gas can make huge": "Ni(Me-amd)2(g) + 30000 HCHO(g) → Ni(s) + 0.17 C2H4(g) + 11 CO2(g) + 7.6 C2H2(g) + 4 HCN(g) + 30000 CO(g) + 30000 H2(g) + 0.12 H2O(g)", "route": "One closed route along that cycle's net flows, for one unit of Ni. Others run beside it, so its net reaction needn't be the balance.", "net": {"reaction": "Ni(Me-amd)2(g) + 2 HCHO(g) → Ni(s) + 2 C2H2(g) + 4 HCN(g) + 2 CO(g) + 7 H2(g)", "electronic energy, and free energy at 200, 300 and 400 °C with each gas at 1 bar, in eV": {"rev-vdW-DF2": [12.24, 2.44, 0.79, -0.88], "r²SCAN+rVV10": [13.39, 3.59, 1.93, 0.27], "optB88-vdW": [11.77, 1.97, 0.32, -1.35], "RPBE": [10.48, 0.68, -0.97, -2.64]}, "agreement": "The functionals disagree on the sign at 300 °C, where they differ by up to 2.90 eV, or 289% of its mean size.", "by_other_methods": {"about": "Enthalpy at 298 K, partly from measurement. The gases and the solid's free atoms are in each method, in Gaussians, with rev-vdW-DF2's vibrations. The atoms condense by their elements' measured enthalpies of sublimation (CRC Handbook, 2000), and a compound forms from its elements in rev-vdW-DF2. It has no spin–orbit coupling, whose lowering of a heavy atom would put deposition further downhill. No rate or simulation uses it. Against the tabulated enthalpies of 12 reductions of gaseous halides and oxides by H₂, the mean absolute error was 0.46 eV (20% of the mean size) in ωB97M-V, 0.55 (23%) in ωB97M(2) and 0.35 (15%) in CCSD(T). So ωB97M-V missed our pass mark (0.5 eV and 15%). On the 26 reactions by which the slabs' methods were checked, the mean absolute error was 0.72 eV (21% of the mean size) in ωB97M-V, 0.85 (25%) in ωB97M(2) and 0.32 (9.4%) in CCSD(T). On the 3 that burn ligands, the mean absolute error was 1.68 eV (2.7% of the mean size) in ωB97M-V, 1.68 (2.7%) in ωB97M(2) and 0.32 (2.1%) in CCSD(T) (on the 1 that gave a value). No scored case had Rh or Ir. The double hybrid ωB97M(2) can break down on Ni and Co complexes: it gives 4.0 eV for Ni(CO)4 → Ni + 4 CO, over twice CCSD(T)'s 1.9. No scored case had Co.", "enthalpy_at_25_°C_eV": {"CCSD(T)": 8.94, "ωB97M-V": 9.21, "ωB97M(2)": 9.69}}}, "doses": [{"dose": "Ni(Me-amd)2", "sum": "Ni(Me-amd)2(g) → Ni(s) + 4 HCN(g) + 7 H2(g) + 2 C2*", "steps": [{"step": "Ni(Me-amd)2(g) → Ni(Me-amd)2*", "rev-vdW-DF2": [-3.37, 0.0, 3.7, 3.7, 3.7], "r²SCAN+rVV10": [-3.81, 0.0, 3.7, 3.7, 3.7], "optB88-vdW": [-3.37, 0.0, 3.7, 3.7, 3.7], "RPBE": [0.29, 0.29, -11.0, -10.4, -9.9]}, {"step": "Ni(Me-amd)2* → Ni(CH3NC(CH3)NCH2)(Me-amd)* + H*", "rev-vdW-DF2": [-0.22, 0.6, 8.1, 9.0, 9.6], "r²SCAN+rVV10": [-0.15, 0.65, 7.5, 8.5, 9.2], "optB88-vdW": [-0.14, 0.7, 7.0, 8.1, 8.9], "RPBE": [-0.05, 0.75, 6.5, 7.7, 8.5], "bonds_at_the_saddle": "C–H 1.52 Å", "log10_prefactor": 14.3}, {"step": "Ni(CH3NC(CH3)NCH2)(Me-amd)* → Ni(Me-amd)* + CH3NC(CH3)NCH2*", "note": "Its top is the highest of several saddles.", "rev-vdW-DF2": [0.31, 0.99, 4.6, 6.4, 7.7], "r²SCAN+rVV10": [0.08, 0.76, 7.0, 8.5, 9.5], "optB88-vdW": [0.18, 0.97, 4.9, 6.7, 7.9], "RPBE": [-0.65, 0.55, 9.3, 10.3, 11.1], "bonds_at_the_saddle": "Ni–N 2.63 Å", "log10_prefactor": 15.2}, {"step": "Ni(Me-amd)* → Ni* + Me-amd*", "rev-vdW-DF2": [0.19, 0.41, 8.8, 9.5, 10.0], "r²SCAN+rVV10": [0.18, 0.51, 7.7, 8.6, 9.3], "optB88-vdW": [0.21, 0.4, 8.9, 9.6, 10.1], "RPBE": [0.19, 0.33, 9.6, 10.2, 10.6], "bonds_at_the_saddle": "Ni–N 3.47 Å", "log10_prefactor": 13.1}, {"step": "Me-amd* → CH3NC(CH3)NCH2* + H*", "rev-vdW-DF2": [-0.19, 0.55, 8.7, 9.5, 10.1], "r²SCAN+rVV10": [-0.1, 0.64, 7.8, 8.7, 9.4], "optB88-vdW": [-0.12, 0.65, 7.6, 8.6, 9.3], "RPBE": [-0.04, 0.69, 7.3, 8.3, 9.1], "bonds_at_the_saddle": "C–H 1.52 Å", "log10_prefactor": 14.4}, {"step": "CH3NC(CH3)NCH2* → CH3NC(CH3)NCH* + H*", "times": "2", "rev-vdW-DF2": [-0.09, 0.57, 8.6, 9.4, 10.0], "r²SCAN+rVV10": [-0.03, 0.6, 8.2, 9.1, 9.8], "optB88-vdW": [0.01, 0.68, 7.4, 8.5, 9.2], "RPBE": [0.04, 0.68, 7.4, 8.5, 9.2], "bonds_at_the_saddle": "C–H 1.62 Å", "log10_prefactor": 14.4}, {"step": "CH3NC(CH3)NCH* → CH3NC(CH3)NC* + H*", "times": "2", "rev-vdW-DF2": [-0.38, 0.49, 9.2, 9.9, 10.4], "r²SCAN+rVV10": [-0.22, 0.64, 7.6, 8.6, 9.3], "optB88-vdW": [-0.38, 0.5, 9.0, 9.8, 10.3], "RPBE": [-0.53, 0.31, 11.1, 11.5, 11.7], "bonds_at_the_saddle": "C–H 1.45 Å", "log10_prefactor": 14.2}, {"step": "CH3NC(CH3)NC* → CH2NC(CH3)NC* + H*", "times": "2", "rev-vdW-DF2": [0.06, 0.78, 5.8, 6.9, 7.8], "r²SCAN+rVV10": [0.16, 0.83, 5.2, 6.5, 7.4], "optB88-vdW": [0.13, 0.89, 4.6, 6.0, 6.9], "RPBE": [0.33, 1.03, 3.2, 4.8, 5.9], "bonds_at_the_saddle": "C–H 1.54 Å", "log10_prefactor": 13.8}, {"step": "CH2NC(CH3)NC* → CHNC(CH3)NC* + H*", "times": "2", "rev-vdW-DF2": [-0.18, 0.5, 9.0, 9.7, 10.2], "r²SCAN+rVV10": [-0.24, 0.44, 9.7, 10.3, 10.7], "optB88-vdW": [-0.07, 0.62, 7.7, 8.7, 9.4], "RPBE": [-0.06, 0.67, 7.2, 8.3, 9.0], "bonds_at_the_saddle": "C–H 1.64 Å", "log10_prefactor": 14.1}, {"step": "CHNC(CH3)NC* → CNC(CH3)NC* + H*", "times": "2", "rev-vdW-DF2": [-0.72, 0.18, 13.0, 13.1, 13.1], "r²SCAN+rVV10": [-0.7, 0.17, 13.0, 13.1, 13.1], "optB88-vdW": [-0.7, 0.22, 12.5, 12.8, 12.9], "RPBE": [-0.85, 0.03, 13.0, 13.1, 13.1], "bonds_at_the_saddle": "C–H 1.44 Å", "log10_prefactor": 14.6}, {"step": "CNC(CH3)NC* → CNC(CH2)NC* + H*", "times": "2", "rev-vdW-DF2": [0.64, 1.73, -4.0, -1.2, 0.9], "r²SCAN+rVV10": [0.63, 1.79, -4.7, -1.7, 0.4], "optB88-vdW": [0.65, 1.74, -4.2, -1.3, 0.8], "RPBE": [0.76, 2.08, -7.8, -4.3, -1.8], "bonds_at_the_saddle": "C–H 1.83 Å", "log10_prefactor": 14.0}, {"step": "CNC(CH2)NC* → CH2CNC* + CN*", "times": "2", "rev-vdW-DF2": [0.76, 1.44, -1.5, 1.1, 2.8], "r²SCAN+rVV10": [0.4, 1.38, -0.8, 1.6, 3.3], "optB88-vdW": [0.84, 1.5, -2.1, 0.6, 2.4], "RPBE": [1.3, 1.95, -6.9, -3.4, -0.9], "bonds_at_the_saddle": "C–N 1.92 Å", "log10_prefactor": 13.8}, {"step": "CH2CNC* → CH2C* + CN*", "times": "2", "rev-vdW-DF2": [-0.59, 0.42, 9.3, 10.0, 10.6], "r²SCAN+rVV10": [-0.79, 0.41, 9.4, 10.2, 10.7], "optB88-vdW": [-0.61, 0.4, 9.5, 10.2, 10.7], "RPBE": [-0.59, 0.4, 9.5, 10.3, 10.8], "bonds_at_the_saddle": "N–C 1.84 Å", "log10_prefactor": 13.7}, {"step": "CH2C* → CHC* + H*", "times": "2", "rev-vdW-DF2": [-0.03, 0.84, 5.4, 6.7, 7.6], "r²SCAN+rVV10": [-0.11, 0.75, 6.3, 7.5, 8.3], "optB88-vdW": [0.08, 0.96, 4.1, 5.6, 6.7], "RPBE": [0.16, 1.01, 3.6, 5.2, 6.4], "bonds_at_the_saddle": "C–H 1.34 Å", "log10_prefactor": 14.1}, {"step": "CHC* → C2* + H*", "times": "2", "rev-vdW-DF2": [0.51, 1.3, 1.0, 3.1, 4.7], "r²SCAN+rVV10": [0.42, 1.28, 1.2, 3.3, 4.8], "optB88-vdW": [0.53, 1.35, 0.4, 2.6, 4.2], "RPBE": [0.57, 1.35, 0.4, 2.7, 4.3], "bonds_at_the_saddle": "C–H 1.46 Å", "log10_prefactor": 14.5}, {"step": "CN* + H* → HCN*", "times": "4", "rev-vdW-DF2": [-0.07, 1.0, 3.3, 5.2, 6.5], "r²SCAN+rVV10": [0.06, 1.1, 2.3, 4.3, 5.7], "optB88-vdW": [-0.07, 1.02, 3.1, 5.0, 6.3], "RPBE": [-0.09, 1.0, 3.3, 5.2, 6.5], "bonds_at_the_saddle": "C–H 1.66 Å", "log10_prefactor": 13.9}, {"step": "HCN* → HCN(g)", "times": "4", "rev-vdW-DF2": [1.7, 1.7, -0.9, 2.2, 4.3], "r²SCAN+rVV10": [1.92, 1.92, -3.2, 0.3, 2.7], "optB88-vdW": [1.55, 1.55, 0.7, 3.5, 5.4], "RPBE": [0.83, 0.83, 8.3, 9.8, 10.8], "log10_prefactor": 17.1}, {"step": "2 H* → H2*, with no saddle by assumption", "times": "7", "note": "Many starts of H2* fell apart as they relaxed on the learned potential PET-MAD, so the simulation lets it split and rejoin with no saddle, beside any path that has one. DFT didn't test that.", "reaction_energy_eV": {"rev-vdW-DF2": 0.82, "r²SCAN+rVV10": 0.85, "optB88-vdW": 0.79, "RPBE": 0.76}}, {"step": "H2* → H2(g)", "times": "7", "rev-vdW-DF2": [0.26, 0.26, 11.8, 12.2, 12.4], "r²SCAN+rVV10": [0.35, 0.35, 10.9, 11.4, 11.7], "optB88-vdW": [0.2, 0.2, 12.5, 12.7, 12.9], "RPBE": [0.0, 0.0, 13.0, 13.1, 13.1], "log10_prefactor": 14.4}, {"step": "Ni* → Ni(s)", "reaction_energy_eV": {"rev-vdW-DF2": -1.17, "r²SCAN+rVV10": -1.26, "optB88-vdW": -1.11, "RPBE": -1.05}}]}, {"dose": "HCHO", "sum": "2 HCHO(g) + 2 C2* → 2 C2H2(g) + 2 CO(g)", "steps": [{"step": "HCHO(g) → HCHO*", "times": "2", "rev-vdW-DF2": [-1.02, 0.0, 5.2, 5.1, 5.1], "r²SCAN+rVV10": [-1.3, 0.0, 5.2, 5.1, 5.1], "optB88-vdW": [-1.02, 0.0, 5.2, 5.1, 5.1], "RPBE": [-0.23, 0.0, 2.8, 2.6, 2.5]}, {"step": "HCHO* → HCO* + H*", "times": "2", "rev-vdW-DF2": [-0.39, 0.33, 11.1, 11.5, 11.8], "r²SCAN+rVV10": [-0.24, 0.41, 10.2, 10.8, 11.2], "optB88-vdW": [-0.32, 0.41, 10.2, 10.8, 11.2], "RPBE": [-0.35, 0.35, 10.9, 11.3, 11.6], "bonds_at_the_saddle": "C–H 1.55 Å", "log10_prefactor": 14.4}, {"step": "HCO* → CO* + H*", "times": "2", "rev-vdW-DF2": [-1.26, 0.21, 11.3, 11.7, 11.9], "r²SCAN+rVV10": [-1.22, 0.16, 11.8, 12.1, 12.2], "optB88-vdW": [-1.21, 0.25, 10.9, 11.3, 11.6], "RPBE": [-1.31, 0.22, 11.2, 11.6, 11.8], "bonds_at_the_saddle": "C–H 1.17 Å", "log10_prefactor": 13.5}, {"step": "C2* + H* → CHC*", "times": "2", "rev-vdW-DF2": [-0.51, 0.79, 5.5, 6.9, 7.9], "r²SCAN+rVV10": [-0.42, 0.86, 4.7, 6.3, 7.4], "optB88-vdW": [-0.53, 0.82, 5.1, 6.6, 7.6], "RPBE": [-0.57, 0.78, 5.6, 7.0, 7.9], "bonds_at_the_saddle": "C–H 1.46 Å", "log10_prefactor": 13.8}, {"step": "CHC* + H* → C2H2*", "times": "2", "rev-vdW-DF2": [-0.31, 0.82, 5.1, 6.6, 7.7], "r²SCAN+rVV10": [-0.29, 0.84, 4.9, 6.5, 7.6], "optB88-vdW": [-0.34, 0.83, 4.9, 6.5, 7.6], "RPBE": [-0.39, 0.85, 4.8, 6.3, 7.5], "bonds_at_the_saddle": "C–H 1.77 Å", "log10_prefactor": 13.8}, {"step": "C2H2* → C2H2(g)", "times": "2", "rev-vdW-DF2": [2.83, 2.83, -12.8, -7.6, -4.0], "r²SCAN+rVV10": [2.99, 2.99, -14.6, -9.1, -5.3], "optB88-vdW": [2.65, 2.65, -10.9, -6.1, -2.7], "RPBE": [1.99, 1.99, -3.9, -0.3, 2.2], "log10_prefactor": 17.2}, {"step": "CO* → CO(g)", "times": "2", "rev-vdW-DF2": [2.01, 2.01, -4.7, -1.1, 1.4], "r²SCAN+rVV10": [2.03, 2.03, -4.9, -1.3, 1.2], "optB88-vdW": [1.93, 1.93, -3.9, -0.4, 2.0], "RPBE": [1.48, 1.48, 1.0, 3.6, 5.4], "log10_prefactor": 16.5}]}]}, "competing_reactions": {"fastest_steps_of_each_reactant_and_ligand": {"Ni(Me-amd)2*": [{"step": "Ni(Me-amd)2* → Ni(CH3NC(CH3)NCH2)(Me-amd)* + H*", "values": "as above"}, {"step": "Ni(Me-amd)2* → Ni(Me-amd)* + Me-amd*", "rev-vdW-DF2": [0.27, 0.94, 5.5, 7.3, 8.5], "r²SCAN+rVV10": [0.03, 0.78, 7.2, 8.7, 9.7], "optB88-vdW": [0.16, 0.85, 6.5, 8.1, 9.2], "RPBE": [-0.67, 0.32, 12.1, 12.7, 13.1], "bonds_at_the_saddle": "Ni–N 2.97 Å", "log10_prefactor": 15.6}, {"step": "Ni(Me-amd)2* + H* → Ni(Me-amd)* + HMe-amd*", "note": "Its top is the highest of several saddles.", "rev-vdW-DF2": [0.55, 1.54, -0.5, 2.4, 4.4], "r²SCAN+rVV10": [0.49, 1.59, -1.0, 2.0, 4.0], "optB88-vdW": [0.45, 1.5, -0.1, 2.7, 4.7], "RPBE": [-0.2, 1.07, 4.5, 6.5, 7.9], "bonds_at_the_saddle": "Ni–N 1.96 Å, N–H 1.43 Å", "log10_prefactor": 15.9}, {"step": "Ni(Me-amd)2* → Ni(Me-amd)2(g)", "rev-vdW-DF2": [3.37, 3.37, -11.2, -5.0, -0.6], "r²SCAN+rVV10": [3.81, 3.81, -15.9, -8.9, -4.0], "optB88-vdW": [3.37, 3.37, -11.2, -5.0, -0.7], "RPBE": [-0.29, 0.0, 13.0, 13.1, 13.1], "log10_prefactor": 24.6}], "HCHO*": [{"step": "HCHO* → HCO* + H*", "values": "as above"}, {"step": "HCHO* → HCHO(g)", "rev-vdW-DF2": [1.02, 1.02, 7.0, 8.7, 9.9], "r²SCAN+rVV10": [1.3, 1.3, 4.0, 6.2, 7.8], "optB88-vdW": [1.02, 1.02, 7.0, 8.7, 9.9], "RPBE": [0.23, 0.23, 13.0, 13.1, 13.1], "log10_prefactor": 17.7}, {"step": "HCHO* → CH2* + O*", "rev-vdW-DF2": [-0.54, 0.82, 5.0, 6.4, 7.4], "r²SCAN+rVV10": [-0.55, 0.79, 5.3, 6.6, 7.6], "optB88-vdW": [-0.46, 0.89, 4.2, 5.7, 6.8], "RPBE": [-0.39, 0.95, 3.6, 5.2, 6.4], "bonds_at_the_saddle": "C–O 1.80 Å", "log10_prefactor": 13.6}], "Me-amd*": [{"step": "Me-amd* → CH3NC(CH3)NCH2* + H*", "values": "as above"}]}, "the_precursor_alone": {"about": "One dose and purge of the precursor on the clean face at 400 °C, in rev-vdW-DF2's simulation.", "gases_given_off_less_taken_up_per_nm2": {"H2(g)": 17, "HCN(g)": 9.5, "Ni(Me-amd)2(g)": -2.4, "C2H2(g)": 0.02}, "left_on_each_nm2": {"C2*": 4.7, "C*": 0.093}, "one_of_its_routes": "Ni(Me-amd)2(g) → Ni(s) + 4 HCN(g) + 7 H2(g) + 2 C2*", "steps": [{"step": "Ni(Me-amd)2(g) → Ni(Me-amd)2*", "values": "as above"}, {"step": "Ni(Me-amd)2* → Ni(CH3NC(CH3)NCH2)(Me-amd)* + H*", "values": "as above"}, {"step": "Ni(CH3NC(CH3)NCH2)(Me-amd)* → Ni(Me-amd)* + CH3NC(CH3)NCH2*", "values": "as above"}, {"step": "Ni(Me-amd)* → Ni* + Me-amd*", "values": "as above"}, {"step": "Me-amd* → CH3NC(CH3)NCH2* + H*", "values": "as above"}, {"step": "CH3NC(CH3)NCH2* → CH3NC(CH3)NCH* + H*", "times": "2", "values": "as above"}, {"step": "CH3NC(CH3)NCH* → CH3NC(CH3)NC* + H*", "times": "2", "values": "as above"}, {"step": "CH3NC(CH3)NC* → CH2NC(CH3)NC* + H*", "times": "2", "values": "as above"}, {"step": "CH2NC(CH3)NC* → CHNC(CH3)NC* + H*", "times": "2", "values": "as above"}, {"step": "CHNC(CH3)NC* → CNC(CH3)NC* + H*", "times": "2", "values": "as above"}, {"step": "CNC(CH3)NC* → CNC(CH2)NC* + H*", "times": "2", "values": "as above"}, {"step": "CNC(CH2)NC* → CH2CNC* + CN*", "times": "2", "values": "as above"}, {"step": "CH2CNC* → CH2C* + CN*", "times": "2", "values": "as above"}, {"step": "CH2C* → CHC* + H*", "times": "2", "values": "as above"}, {"step": "CHC* → C2* + H*", "times": "2", "values": "as above"}, {"step": "CN* + H* → HCN*", "times": "4", "values": "as above"}, {"step": "HCN* → HCN(g)", "times": "4", "values": "as above"}, {"step": "2 H* → H2*, with no saddle by assumption", "times": "7", "values": "as above"}, {"step": "H2* → H2(g)", "times": "7", "values": "as above"}, {"step": "Ni* → Ni(s)", "values": "as above"}]}, "by_thermodynamics": {"about": "Each reactant's most favourable overall reaction by itself or with the film, whatever its rate, among the calculated solids and this network's gases, by rev-vdW-DF2's free energy at 300 °C.", "Ni(Me-amd)2": {"reaction": "Ni(Me-amd)2(g) → Ni(s) + 7/2 C(s) + 2 N2(g) + 9/2 CH4(g)", "electronic energy, and free energy at 200, 300 and 400 °C with each gas at 1 bar, in eV": {"rev-vdW-DF2": [-3.62, -7.42, -8.11, -8.79], "r²SCAN+rVV10": [-3.66, -7.45, -8.15, -8.83], "optB88-vdW": [-3.75, -7.54, -8.24, -8.92], "RPBE": [-4.39, -8.19, -8.88, -9.56]}, "agreement": "The functionals agree on the sign at 300 °C, where they differ by up to 0.77 eV, or 9% of its mean size."}, "HCHO": {"reaction": "HCHO(g) → 1/2 CO2(g) + 1/2 CH4(g)", "electronic energy, and free energy at 200, 300 and 400 °C with each gas at 1 bar, in eV": {"rev-vdW-DF2": [-1.35, -1.21, -1.19, -1.17], "r²SCAN+rVV10": [-1.45, -1.31, -1.29, -1.28], "optB88-vdW": [-1.33, -1.19, -1.17, -1.15], "RPBE": [-1.36, -1.22, -1.21, -1.19]}, "agreement": "The functionals agree on the sign at 300 °C, where they differ by up to 0.12 eV, or 10% of its mean size."}}, "decomposition_in_the_gas": {"method": "Single points in Gaussian bases in our DFT code, on PBE0-D3(BJ) structures, for the single steps that a search with the learned potential OrbMol-v2 found likeliest. Saddles have transition-state theory's rates, and bonds that break without one a ceiling, from rejoining at every collision. The rates are for 10 Pa of the vapour in 100 Pa of N2, and are forward ones alone, so less is lost where the products rejoin. Surfaces, chains and routes of several steps aren't counted, and can be far faster. Against 5 measured rates of silanes' and aluminium alkyls' eliminations at high pressure, the rates were off by a mean factor of 18.1 in ωB97M-V, 19.8 in PBE0-D3(BJ) and 86.0 in r²SCAN-D4. As free-energy barriers, in ωB97M-V, 8 differences between them of over 0.2 eV (0.68 on average) were 29% off, and 100% had the right sign. So ωB97M-V missed our pass mark (tenfold, with differences under 50% off and 85% right in sign). No transition metal's rate was checked, nor the slowing at low pressure. These rates aren't in the simulation.", "Ni(Me-amd)2": {"fastest_at_400_°C": "Ni(Me-amd)2 → NiH(Me-amd) + CH3NC(CH3)NCH2", "doubts": ["Some of these results are doubtful; see the notes after them."], "log10 of a ceiling on the calculated channels' forward rate per second at 200, 300 and 400 °C": {"ωB97M-V": [-7.4, -2.3, 1.3], "PBE0-D3(BJ)": [-8.8, -3.4, 0.4], "r²SCAN-D4": [-7.5, -3.5, -0.3], "ωB97M(2)": [-10.5, -4.7, -1.8], "CCSD(T)": [-9.3, -5.1, -1.8]}, "notes_on_the_results": {"doubts": ["The fastest channel, Ni(Me-amd)2 → NiH(Me-amd) + CH3NC(CH3)NCH2, needs a change of spin, so its real rate may be lower by many powers of ten.", "ωB97M-V's energy of Ni(Me-amd)2 → NiH(Me-amd) + CH3NC(CH3)NCH2 is 43 kJ/mol below CCSD(T)'s 326 (both electronic), so the main value is unsure.", "The energy of Ni(Me-amd)2 → NiH(Me-amd) + CH3NC(CH3)NCH2 by ωB97M(2) lies 43 kJ/mol outside the other functionals' 283 to 305 (all electronic). Either side may be wrong."]}}, "HCHO": {"fastest_at_400_°C": "HCHO → CO + H2", "log10 of the calculated channels' forward rate per second at 200, 300 and 400 °C": {"ωB97M-V": [-27.2, -20.6, -16.0], "PBE0-D3(BJ)": [-26.6, -20.1, -15.5], "r²SCAN-D4": [-25.1, -18.9, -14.5], "ωB97M(2)": [-28.1, -21.3, -16.5], "CCSD(T)": [-27.1, -20.5, -15.9]}}}}, "simulated_growth": {"about": "Simulated every 25 °C. Growth is the metal's atoms a nm² in the last cycle, and counts from 0.15. It's unlimited, as in chemical vapour deposition, if it's over 30 or if a dose of the precursor by itself still deposits over a quarter as much after 200 to 1,900 s of it, on the shared steps, which lack any traps or routes that this cycle's add. That deposit may then still be changing, by tenfold or more. What one reactant deposits otherwise is named at about that share, and etching is a net loss of the metal. Such rates assume an endless supply of gas. Self-limited growth needn't be saturated, since the cycle may clear the residues that stop a reactant by itself. A window is where growth is self-limited, the metal's share of the deposit is within 9 at.% of the film's, the precursor doesn't go on depositing with its residues, and no foreign solid is named. One is named only if it's favoured at the end of every dose (in unlimited growth, of the precursor's), among the elements and the incomplete set of compounds, nearly all binary, that were calculated. The face also has to hold over one atom a nm² of each of its foreign elements, even if only in whole ligands, so a solid may be favoured within a window too. Of several, the one that gains most for each of its atoms is named, though another may be more stable. All four functionals put every checked deposition from a halide, a carbonyl or RuO4 too far uphill, by about half of its enthalpy's mean size, so a lack of growth, or etching, may be false even where they agree.", "doubt": "With no Hubbard U, rev-vdW-DF2 forms NiO from its elements with a static energy of -1.50 eV, 40% less in size than r²SCAN+rVV10's -2.51, so it may miss an oxide. The precursor's carbon has no sink in the model's main runs, so any that stays shuts the face, and limits the growth by assumption. A lack of deposition by the precursor alone, or a window's upper end, is therefore no sign that it's stable. In the other limit, if its carbon can also become graphite with no barrier, which may be too easy, the precursor alone first goes on depositing at 300 °C in rev-vdW-DF2. Only bare C atoms and chains become graphite, so any other fragments can jam the face, and delay that by over 100 K.", "rev-vdW-DF2": {"outcomes": {"50 to 275 °C": "no growth of Ni, with solid C favoured", "300 to 650 °C": "self-limited growth, with solid C favoured"}, "°C": [100, 150, 200, 250, 300, 350, 400], "Ni in a cycle": [0, 0, 0, 0, 0.41, 0.57, 0.53], "Ni from the precursor alone, with no sink for its carbon": [0, 0, 0, 0, 0, 0, 0], "Ni from the precursor alone, if its residues can form solids, and its carbon graphite, with no barrier": [0, 0, 0, 0.014, 0.46, 2.5, 13], "C left in broken ligands by its first dose": [12, 12, 12, 12, 11, 7.5, 9.5], "at_275_°C_where_the_cycles_give_no_growth": {"left_on_each_nm2": {"CNC(CH3)NC*": 2.5, "O*": 0.72, "CO*": 0.22, "CN*": 0.19}, "most_limiting_step": "CNC(CH3)NC* → CNC(CH2)NC* + H*, in the dose and purge of Ni(Me-amd)2. Its barrier on the bare face is 1.73 eV. Made ten times faster both ways, it raises the growth a few cycles later from 0.13 to 0.3, the most of 27 tried that pile up no residue. Over the last 20 of 200 more cycles the mean growth is 0.3 with that haste, and 0.13 without."}}, "r²SCAN+rVV10": {"outcomes": {"50 to 350 °C": "no growth of Ni, with solid C favoured", "375 to 625 °C": "self-limited growth, with solid C favoured", "650 °C": "no growth of Ni, with solid C favoured"}, "°C": [100, 150, 200, 250, 300, 350, 400], "Ni in a cycle": [0, 0, 0, 0, 0.097, 0.12, 0.26], "Ni from the precursor alone, with no sink for its carbon": [0, 0, 0, 0, 0, 0, 0], "Ni from the precursor alone, if its residues can form solids, and its carbon graphite, with no barrier": [0, 0, 0, 0.0083, 0.18, 1.8, 8.4], "C left in broken ligands by its first dose": [15, 15, 15, 14, 12, 9.0, 9.4], "at_350_°C_where_the_cycles_give_no_growth": {"left_on_each_nm2": {"C2*": 4.4, "O*": 0.91, "CHC*": 0.095, "CN*": 0.057}, "most_limiting_step": "HCHO* → HCO* + H*, in the dose and purge of HCHO. Its barrier on the bare face is 0.41 eV. Made ten times faster both ways, it raises the growth a few cycles later from 0.12 to 1.1, the most of 33 tried that pile up no residue. Over the last 20 of 200 more cycles the mean growth is 1.1 with that haste, and 0.12 without."}}, "optB88-vdW": {"outcomes": {"50 to 275 °C": "no growth of Ni, with solid C favoured", "300 to 650 °C": "self-limited growth, with solid C favoured"}, "°C": [100, 150, 200, 250, 300, 350, 400], "Ni in a cycle": [0, 0, 0, 0, 0.39, 1.1, 1.3], "Ni from the precursor alone, with no sink for its carbon": [0, 0, 0, 0, 0.017, 0, 0], "Ni from the precursor alone, if its residues can form solids, and its carbon graphite, with no barrier": [0, 0, 0, 0.0057, 0.35, 2.0, 8.5], "C left in broken ligands by its first dose": [12, 12, 12, 12, 11, 7.1, 9.4], "at_275_°C_where_the_cycles_give_no_growth": {"left_on_each_nm2": {"CNC(CH3)NC*": 2.8, "O*": 2.2, "CNC(CH2)NC*": 0.12, "CN*": 0.067}, "most_limiting_step": "CNC(CH2)NC* → CH2CNC* + CN*, in the dose and purge of HCHO. Its barrier on the bare face is 1.50 eV. Made ten times faster both ways, it raises the growth a few cycles later from 0.044 to 0.15, the most of 29 tried that pile up no residue. Over the last 20 of 200 more cycles the mean growth is 0.15 with that haste, and 0.044 without."}}, "RPBE": {"outcomes": {"50 to 125 °C": "no growth of Ni, with solid C favoured", "150 to 650 °C": "no growth of Ni"}, "°C": [100, 150, 200, 250, 300, 350, 400], "Ni in a cycle": [0, 0, 0, 0, 0, 0, 0], "Ni from the precursor alone, with no sink for its carbon": [0, 0, 0, 0, 0, 0, 0], "Ni from the precursor alone, if its residues can form solids, and its carbon graphite, with no barrier": [0, 0, 0, 0, 0, 0, 0], "C left in broken ligands by its first dose": [0, 0, 0, 0, 0, 0, 0], "at_400_°C_where_the_cycles_give_no_growth": {"left_on_each_nm2": {"O*": 0.075}}}, "rev-vdW-DF2, if every adsorbate crowds every other": {"50 to 275 °C": "no growth of Ni, with solid C favoured", "300 to 650 °C": "self-limited growth, with solid C favoured"}}, "one_simulated_cycle": {"about": "Cycle 4 of rev-vdW-DF2's simulation at 350 °C, on each nm². Only the largest amounts are given.", "doses": [{"dose": "Ni(Me-amd)2", "gases_given_off_less_taken_up": {"H2(g)": 4.0, "HCN(g)": 2.3, "Ni(Me-amd)2(g)": -0.57, "CO(g)": 0.2, "C2H2(g)": 0.011}, "left_after_its_purge": {"C2*": 4.2, "CHC*": 0.21, "C*": 0.074}}, {"dose": "HCHO", "gases_given_off_less_taken_up": {"HCHO(g)": -17000, "H2(g)": 17000, "CO(g)": 17000, "CO2(g)": 6.5, "C2H2(g)": 4.3, "C2H4(g)": 0.098, "H2O(g)": 0.069}, "left_after_its_purge": {"C2*": 3.2, "O*": 0.21, "C*": 0.12, "CHC*": 0.12}}]}, "simulated_window_up_to_400_°C": {"rev-vdW-DF2": "none", "r²SCAN+rVV10": "none", "optB88-vdW": "none", "RPBE": "none", "agreement": "No functional has one.", "rev-vdW-DF2, if every adsorbate crowds every other": "none", "self-limited growth, without the window's other conditions": {"rev-vdW-DF2": "300 to 400 °C", "r²SCAN+rVV10": "375 to 400 °C", "optB88-vdW": "300 to 400 °C", "RPBE": "none"}}}